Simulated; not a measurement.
{"material": "Pnnm CuSe₂(010) on Pm-3m ErMg(100)", "family": "joints between two conductors", "design": {"substrate": "ErMg", "film": "CuSe2", "fit": 1}, "method": "Our DFT code. r²SCAN+rVV10 with PAW at 480 eV and a dipole correction, on two stoichiometric slabs that meet at one interface, in vacuum. Each slab is about 12 Å thick. The learned potential PET-MAD, with D3, thins the strained film, relaxes each slab's far face, and searches the placings of a few stored endings. It moves a magnetic metal, and some other magnets, only as a whole, and those thin as a usual metal does. For up to three pairs of endings, DFT then relaxes up to 6 Å on each side of the interface, with the rest of the film rigid, and the same atoms of each slab alone. The values are those of the pair with the highest work of separation less the cost of its two cuts, which is the potential's less what the bare slabs gain in DFT. The crystals were relaxed once beforehand in VASP's r²SCAN+rVV10, and PET-MAD ranked their faces.", "check_against_measurements": {"summary": "The works were compared with published values for 30 pairs. The 6 pairs of solid elements, whose values rest on estimated surface energies, were 0.27 J/m² off (root mean square), but the 24 of a metal on a carbide, nitride or boride, mostly measured as liquid drops and then raised by 28% (the median by which the solid metals' calculated surface energies exceed their liquids' measured surface tensions), were 1.3 J/m² too high on average, and their differences hardly beat predicting none (1.15 against 1.26 J/m²). The work functions of 41 faces, nearly all of elements, were 0.31 eV off, and 0.11 eV too low on average. Works between other compounds, and the distance, are unchecked. About a fifth of the library was added after this comparison: most of its magnets, ordered alloys and semimetals, every crystal of over 24 atoms, and those with Pr, Nd or a noble gas.", "properties": {"work of separation": {"bar": "missed, with an error in a change of 1.18 J/m², against a bar of 0.45 and 1.44 for predicting no change", "least_change_taken_as_resolved": "1.45 J/m²"}, "contact potential": {"bar": "missed, with an error in a change of 0.41 eV, against a bar of 0.30 and 0.82 for predicting no change", "least_change_taken_as_resolved": "0.45 eV"}}}, "known_limit": "Where our DFT code holds a lanthanide's 4f shell in the core, it uses pslibrary's PAW files with an added f projector. That projector was set by agreement with VASP, so a repeat in VASP isn't wholly independent.", "no_result": "In the learned potential PET-MAD the two crystals' atoms mix at once, so the search found no abrupt interface."}